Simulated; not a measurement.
{"formula": "Ag2CoF6", "space_group": "P4_2/mnm", "property": "band gap", "method": {"name": "HSE06, without phonons or spin–orbit coupling", "program": "dft", "known_error": "In our tests HSE06 and r²SCAN disagreed on which magnets are half-metals, as on Co₂MnSi and Co₂FeSi, and we have no test of one spin's gap against measurement."}, "notes": ["HSE06 exaggerates a metal's splitting of the spins, and can make a half-metal of one that really has no such gap, or no moments.", "The calculation keeps the crystal's symmetry, so it could miss a gap that needs orbitals or charges to order, or atoms to pair.", "The remaining notes are on the crystal's structure and ground state.", "r²SCAN+U can choose the wrong magnetic order, or give one to a crystal that really has none."], "caution": "The crystal's structure or ground state is in some doubt; see the notes after the results.", "values": {"band_gap_eV": 0.0, "gap_of_one_spin_eV": 3.03, "sizes_of_the_largest_moments_within_atomic_spheres_μB": {"Co": 3.14, "Ag": 0.32, "F": 0.12}}, "structure": {"cell": {"a": 4.931, "c": 10.278}, "sites": [["Ag", "4e", 0, 0, 0.3369], ["Co", "2a", 0, 0, 0], ["F", "4f", 0.2638, 0.2638, 0], ["F", "8j", 0.3114, 0.3114, 0.3574]], "relaxed_in": "r²SCAN+U (U = 2.3 eV on Co)", "starting_structure": "a guess, made by putting other elements into another crystal's structure, and relaxing or resizing it with learned potentials"}, "ground_state": {"method": "r²SCAN+U", "program": "dft", "energy_above_hull_meV_per_atom": 24, "band_gap_eV": 0.0, "magnetic_order": "ferrimagnetic", "kind_of_order_is_decided_in_this_method": false}, "notes_on_the_results": {"notes": ["It is a half-metal in HSE06: the minority spin has a gap of 3.03 eV, with the Fermi level about 1.5 eV above the gap's lower edge.", "In r²SCAN+U it is a half-metal too.", "The remaining notes are on the crystal's structure and ground state.", "Learned potentials relaxed some other structures of this formula and put them higher, and DFT didn't calculate them, so one may still be lower.", "The magnetic order is undecided, since the lowest states are too close to rank with confidence.", "The crystal comes out as a metal with its U, which suits insulators: a U favours moments, and an order of charges or orbitals that would open a gap can be missed."]}, "run_times": {"this_property": ["HSE06 single point with band energies, 2 runs (18 atoms, 64 k-points, bands at 7 k-points, spin-polarised): 6.2 to 6.4 min each on 16 vCPUs (AMD EPYC).", "PBEsol+U single point, 2 runs (18 atoms, 18 k-points, spin-polarised): 9 s each on 4 vCPUs (AMD EPYC).", "PBEsol+U search for the lowest filling of the orbitals (18 atoms, 18 k-points, spin-polarised, light settings): 91 s on 4 vCPUs (AMD EPYC).", "Together these used 3.5 vCPU-hours."]}}